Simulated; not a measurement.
{"property": "XPS core-level shifts at a defect", "host": "cubic BN", "formula": "BN", "space_group": "F-43m", "defect": "C on a site of N next to a vacancy of N", "symbol": "C_N–v_N(0)", "charge": 0, "series": ["Core-level shifts of C in cubic BN", "Core-level shifts of the host's atoms around a guest on a site of N next to a vacancy of N in cubic BN"], "method": "Every value is calculated by DFT, and not measured, in the plane-wave PAW program VASP 6.6.1. The cell has 216 sites, on a lattice from r²SCAN in our DFT code, with one mean-value k-point, a cutoff of 410 eV and the PAW files B_GW, C and N. The start is the lowest state of this charge in an earlier search of many sites, shapes and spins, in r²SCAN and HSE06. Its relaxation is in the meta-GGA r²SCAN, as a closed shell. That state's bonds, charges and core levels are used to choose at most three atoms, within 5.5 Å of the defect. On that structure, r²SCAN, the screened hybrid HSE06 and the GGA PBEsol give each one's binding energy as the difference of two total energies (ΔSCF), without and with a whole core hole. Its electron leaves the cell, the valence electrons relax, and the atoms and the other core electrons are held. The hole has no spin, and there is no spin–orbit coupling. Such an energy holds a constant of the PAW file, so only its shift is given, from a reference in the same supercell. Our own code aligns each cell with the perfect one by its far atoms' core levels, and takes out the potential of a charged defect's images, as Kumagai and Oba's point charges (Phys. Rev. B 89, 195205) in the crystal's calculated static permittivity. Bader charges are from critic2, with the smooth valence density summed in the whole density's basins, so they can differ from all-electron ones. The warm-ups start from neutral atoms' density, which in a charged cell draws a harmless warning from VASP's mixer (BRMIX).", "definitions": "A positive shift is to a higher binding energy. It's that between two peaks of one sample, with one Fermi level, in the limit of few defects. A defect that moves the Fermi level also moves all the peaks together, which isn't counted. A charged defect's own potential is counted, with no screening by free carriers or by a nearby defect of the other sign. The initial-state part is from the Kohn–Sham core level in the ground state, and the screening part is the rest, which is negative where the electrons screen the hole better than at the reference. The final state is the one that an SCF with a closed shell reached, and there are no satellites, widths or intensities. Few atoms lie beside a dilute defect, so a shift doesn't show that its peak could be seen. A small v is a vacancy.", "lab_check": "This method missed its lab check, whose mark was a mean miss of 25%. On 36 shifts of a host's atom with one or two known bonds changed, r²SCAN's mean miss was 0.63 eV, or 56% of the measured shifts' mean size (59% in HSE06 and 52% in PBEsol). Of the 34 that were measured at 0.3 eV or more, it gave 33 the right sign and 1 almost no shift, but it gave the smaller shift of Si–H in silicon the wrong sign. All are lines of O, C, Si, Ge or As, so no metal's line was checked, and none was measured at a lone defect in a bulk crystal. They are of the same bond at a surface, at an interface or in a film, where its strain, screening and charge differ. Our shift was too large in 13 of the 14 where our defect was charged (mostly O–H), and too small in 15 of the 22 where it was neutral. On 6 shifts between two forms of a guest, mostly in heavily doped or implanted samples, r²SCAN's mean miss was 2.55 eV (89%), with every sign right. Most of that miss is from two shifts in SiO₂ between forms of opposite charge, which it made about 2.5 times too large.", "known_error": "In our tests in r²SCAN, a cell about twice as large moved 35 shifts at 16 charged defects by a mean 0.02 eV (1.5% of their mean size) and at most 0.08, and 12 shifts at 6 neutral ones by a mean 0.04 eV (6%) and at most 0.15, at a deep defect in silicon. A cutoff of 600 eV with harder PAW files for the light elements moved 20 shifts by a mean 0.01 eV (0.7%). Like atoms' core levels in the perfect cells differ by up to 0.04 eV, and mostly by under 0.01, so a shift of under 0.1 eV means little. Searching 61 defects again, with three times the random moves, found a lower state at 7 of their 183 stable charges (4%).", "notes": ["In our test on one pair of gas molecules, the frozen core of this PAW file for B made the B 1s shift 7% larger than all-electron ΔSCF's in PySCF."], "lines": [{"line": "C 1s", "atom": "C1", "which": "the defect's own C", "neighbours_in_r²SCAN": "4 B at 1.51 to 1.58 Å", "Bader_charge_in_r²SCAN_e": -2.49, "against": "the line of C_N(-1) in the same crystal", "shift_eV": {"r²SCAN": 0.96, "HSE06": 0.97, "PBEsol": 0.95}, "agreement_between_methods": "The three methods agree on the sign. They span 0.02 eV, or 2% of their mean size.", "parts_in_r²SCAN_eV": {"initial_state": 1.07, "screening": -0.11}, "alignment_and_images_included_in_r²SCAN_eV": 0.45, "reference_sites_in_r²SCAN": [{"neighbours": "4 B at 1.55 Å", "Bader_charge_e": -2.47}]}, {"line": "B 1s", "atom": "B2", "which": "the B whose bonds the defect changes most, or one of several such, which is on or near a site of its own, 1.5 Å from the nearest part of the defect", "neighbours_in_r²SCAN": "1 C at 1.51 Å and 2 N at 1.52 Å", "Bader_charge_in_r²SCAN_e": 1.93, "against": "the line of B in the perfect crystal", "shift_eV": {"r²SCAN": -1.39, "HSE06": -1.27, "PBEsol": -1.32}, "agreement_between_methods": "The three methods agree on the sign. They span 0.12 eV, or 9% of their mean size.", "parts_in_r²SCAN_eV": {"initial_state": -0.72, "screening": -0.67}, "alignment_and_images_included_in_r²SCAN_eV": -0.08, "reference_sites_in_r²SCAN": [{"neighbours": "4 N at 1.56 Å", "Bader_charge_e": 2.19}]}, {"line": "N 1s", "atom": "N17", "which": "of the N at and around the defect, the one with the largest initial-state shift, which is on or near a site of its own, 2.6 Å from the nearest part of the defect", "neighbours_in_r²SCAN": "4 B at 1.55 to 1.58 Å", "Bader_charge_in_r²SCAN_e": -2.19, "against": "the line of N in the perfect crystal", "shift_eV": {"r²SCAN": -0.31, "HSE06": -0.32, "PBEsol": -0.31}, "agreement_between_methods": "The three methods agree on the sign. They span 0.01 eV, or 3% of their mean size.", "parts_in_r²SCAN_eV": {"initial_state": -0.3, "screening": -0.01}, "alignment_and_images_included_in_r²SCAN_eV": -0.08, "reference_sites_in_r²SCAN": [{"neighbours": "4 B at 1.56 Å", "Bader_charge_e": -2.19}]}], "structure_in_r²SCAN": {"shape": "One C lies on a 4-fold site of N, with 4 B at 1.51 to 1.58 Å. A 4-fold site of N is empty, 2.53 Å from the C.", "largest_force_eV_per_Å": 0.02, "triplet_above_the_closed_shell_at_this_structure_and_k_point_eV": 3.51, "nearest_and_most_shifted_atoms": {"columns": "atom, x, y and z (Å from the defect's middle), Bader charge (e), and initial-state shift (eV; B 1s, C 1s and N 1s) from its own site in the perfect crystal, or for one of the defect's own atoms from its reference", "rows": ["C1 -0.893 0.894 -0.004 -2.49 +1.07", "B2 -0.103 0.104 1.008 +1.93 -0.72", "B3 -1.811 0.009 -0.889 +2.10 -1.23", "B4 -0.009 1.811 -0.889 +2.10 -1.22", "B5 -1.809 1.810 0.908 +2.09 -1.01", "B6 1.825 -1.825 0.922 +1.74 +0.41", "B7 1.843 0.045 -0.953 +1.86 +0.44", "B8 -0.045 -1.842 -0.954 +1.86 +0.43", "N9 2.682 0.894 0.003 -2.21 +0.27", "N10 -0.894 -2.682 0.003 -2.21 +0.27", "N11 0.893 -2.683 1.793 -2.21 +0.27", "N12 2.683 -0.892 1.793 -2.21 +0.28", "N13 2.689 -2.689 0.000 -2.21 +0.28", "N14 0.911 0.895 -1.804 -2.21 +0.00", "N15 -0.895 -0.910 -1.804 -2.21 +0.01", "N16 2.693 -0.897 -1.796 -2.22 +0.28", "N17 -0.907 2.726 -1.812 -2.19 -0.30"]}, "references": {"C_N(-1)": "One C lies on a 4-fold site of N, with 4 B at 1.55 Å."}, "primitive_cell_Å": ["1.8049 -1.8049 0.0000", "-1.8049 0.0000 -1.8049", "1.8049 1.8049 0.0000"], "supercell_matrix": [[-3, 0, 3], [-3, 0, -3], [-3, -6, -3]], "nearest_image_Å": 10.8}, "run_times": ["r²SCAN relaxation in VASP, with core levels and a triplet's single point, 2 runs (215 to 216 atoms): 262 to 318 s each on 16 vCPUs (AMD EPYC).", "r²SCAN relaxation of the perfect cell in VASP, with core levels (216 atoms): 154 s on 16 vCPUs (AMD EPYC).", "r²SCAN single point in VASP, and its Bader charges in critic2, 3 runs (215 to 216 atoms): 89 to 168 s each on 16 vCPUs (AMD EPYC, Intel Xeon).", "r²SCAN single points without a core hole and with each, in VASP, from a semilocal warm-up, 4 runs (215 to 216 atoms): 161 to 410 s each on 16 vCPUs (AMD EPYC).", "HSE06 single point without a core hole, in VASP, from a semilocal warm-up, 3 runs (215 to 216 atoms): 350 to 555 s each on 16 vCPUs (AMD EPYC, Intel Xeon).", "HSE06 single point with a core hole, in VASP, from a semilocal warm-up, 6 runs (215 to 216 atoms): 319 to 532 s each on 16 vCPUs (AMD EPYC, Intel Xeon).", "PBEsol single points without a core hole and with each, in VASP, from a semilocal warm-up, 4 runs (215 to 216 atoms): 101 to 188 s each on 16 vCPUs (AMD EPYC).", "PBEsol single point without a core hole, in VASP, from a semilocal warm-up (216 atoms): 150 s on 16 vCPUs (AMD EPYC)."]}